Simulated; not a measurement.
{"molecule": "CoCl2(NMe3)", "what": "How dichloro(trimethylamine)cobalt ionises, takes up an electron and breaks into ions, in the gas", "formula": "C3H9Cl2CoN", "ligands": {"NMe3": "trimethylamine"}, "about": "Each species is calculated as one molecule in vacuum, in its lowest form found. Molecules are chosen to fill series, and some have never been made.", "series": ["The ions of MCl2(NMe3), in the gas", "The ions of CoCl2L (L neutral), in the gas", "Ions by the loss of Cl from MCl2(NMe3), in the gas", "Ions by the loss of Cl from CoCl2L (L neutral), in the gas", "Ions by the loss of NMe3 from MCl2(NMe3), in the gas", "Ions by the loss of L from CoCl2L (L neutral), in the gas"], "method": {"program": "PySCF 2.15.1, with density fitting. Our own code converges most of its orbitals, by direct minimisation, moves the atoms, and does some of its sums in a faster order.", "structures": "Relaxed in ωB97X-D3(BJ) and def2-TZVP (def2-SVP on C and H past 12 atoms), with core potentials beyond Kr, and with diffuse s and p functions for an anion. Differences of its forces gave the harmonic vibrations. Hirshfeld's charges and spins rest on spherical, spin-restricted Hartree–Fock atoms in their ground configurations, with fractional fillings.", "search": "A neutral's shapes, conformers and spins were searched with the learned potential OrbMol-v2, and then with DFT. Each ion was relaxed in its likely spins, first in def2-SVP, from the neutral's structure, from forms that the potential proposed and, with up to 8 atoms, from stretched and bent ones. It's the lowest form that any start reached, even if its bonds changed. Other isomers weren't searched for, and may lie lower. A second search for CoCl(NMe3)⁻ started with a neutral ligand pulled off. For CoCl2(NMe3)⁺, a low form with other bonds that the search had passed over was then tried in ωB97M-V. Whatever its spin, such a further form is given only if, with the shared terms, it's over 0.05 eV below the first in ωB97M-V, and below it in another functional too.", "energies": "Differences of single points on those structures, with all electrons and scalar relativity (X2C), in x2c-TZVPPall with diffuse s, p and d functions (on H, x2c-TZVPall with a diffuse s). Each electronic state is the lowest found in ωB97X-D3(BJ), and the other methods start from it. Open shells are unrestricted, and so is a singlet where that was found to lower it. The main method is ωB97M-V, whose VV10 term is added after convergence, and B2GP-PLYP is a double hybrid. Each species has the spin that is lowest in ωB97M-V, unless all three other functionals put another lower. PBE0, and r²SCAN more so, tend to spread a hole or an extra electron too widely, which makes such ions too stable. An anion counts only if it holds its electron, in ωB97M-V and at its own structure, since the energy of one that doesn't depends on the basis.", "shared_terms": "Every method's value includes the same spin–orbit shift, from two-component X2C with Boettger's screening, in a split-valence basis, with 30% exact and 70% non-collinear Slater exchange, whose spin part is scaled where a transition metal's spin would otherwise change. In tests that scaling itself lowered a state by up to 0.14 eV (2% of an ionisation energy), and which states had it isn't recorded. The shift can also miss much of a degenerate level's lowering, which matters most in small radicals of heavy metals. Adiabatic values and thresholds are for 0 K, with the same unscaled zero-point energies. Vertical ones have none. An affinity is positive where the anion lies below the neutral.", "neutrals_whose_search_was_refined_in_PBE0-D3(BJ)_in_dft": ["CoCl2(NMe3)", "CoCl2", "NMe3"]}, "checks_against_measurements": ["On 24 measured vertical ionisation energies of transition metals' compounds (d⁰ and d¹⁰ halides and oxides, metallocenes and two carbonyls), ωB97M-V is off by a mean of 0.22 eV (2.3%), which passes the limit of 5% that was set beforehand, as do its trends. It had no case like this one, so this counts as unchecked.", "On 23 measured adiabatic ionisation energies of transition metals' compounds (small oxides, carbonyls, Cp compounds and three monofluorides), ωB97M-V is off by a mean of 0.22 eV (2.9%), which passes the limit of 5% that was set beforehand, as do its trends. It had no case like this one, so this counts as unchecked.", "On 36 measured adiabatic electron affinities of transition metals' compounds (mostly oxides and carbonyls, with only two halides), ωB97M-V is off by a mean of 0.20 eV (9.8%), which passes the limit of 12% that was set beforehand, as do its trends. It had no case like this one, so this counts as unchecked.", "On 14 measured vertical detachment energies (two thirds of them of metal halides' closed-shell anions), ωB97M-V is off by a mean of 0.13 eV (2.7%), but that is too few to judge. It gave no value for 1 more. Its mean signed error is -2.0%, and its largest is 0.22 eV. Its differences between related molecules are 17% off, and 5 of the 5 that are clearly not zero have the right sign. The other methods' mean errors are PBE0-D3(BJ) 11.1% on 14, r²SCAN-D4 15.0% on 14, B2GP-PLYP-D3(BJ) 5.4% on 14, CCSD(T) 1.2% on 14.", "On 16 measured thresholds of dissociative ionisation (of halomethanes, three hydrides and three carbonyls), ωB97M-V is off by a mean of 0.25 eV (2.1%), which passes the limit of 3% that was set beforehand, as do its trends. It had no case like this one, so this counts as unchecked.", "Vertical affinities and the other thresholds have no check of their own."], "check_of_the_search": "120 of these molecules, of up to 25 atoms, were drawn at random and calculated again from other starts, with twice the search. Of 63 main-group ones, 59 kept their ionisation energies and adiabatic affinity within 0.05 eV (about 0.5% of an ionisation energy), and in 1 a value changed by over 0.2 eV or only one search found the ion. Of 57 with a transition metal, 54 kept their ionisation energies and adiabatic affinity within 0.05 eV (about 0.5% of an ionisation energy), and in none a value changed by over 0.2 eV or only one search found the ion.", "check_in_a_second_code": "Psi4 1.11 repeated ωB97M-V's single points for 56 small molecules drawn at random, from its own first guess and with no search for the electronic state. Of 99 adiabatic ionisation energies and affinities, 88 agree within 0.02 eV (about 0.2% of an ionisation energy, or 1% of an affinity), and 9 differ by over 0.1 eV. In 8 of those Psi4's total energies are the higher, as they would be if it stopped in a higher state. The median difference is 0.3 meV. ", "doubts": ["Some of these results are doubtful; see the notes after them."], "ionisation": {"vertical_ionisation_energy": {"eV": {"ωB97M-V": 9.34, "PBE0-D3(BJ)": 8.93, "r²SCAN-D4": 8.45, "B2GP-PLYP-D3(BJ)": 9.25}, "agreement": "They agree on its sign, and span 0.89 eV (10% of ωB97M-V's).", "of_which_eV": {"spin–orbit": 0.01}}, "adiabatic_ionisation_energy": {"the_ion_is": "loosely held pieces", "eV": {"ωB97M-V": 8.83, "PBE0-D3(BJ)": 8.65, "r²SCAN-D4": 8.61, "B2GP-PLYP-D3(BJ)": 8.87}, "agreement": "They agree on its sign, and span 0.26 eV (3% of ωB97M-V's).", "of_which_eV": {"zero-point": -0.11, "spin–orbit": 0.0}}, "the_ion's_relaxation_from_the_neutral's_structure_in_ωB97M-V_eV": -0.4, "the_orbital_that_is_emptied_in_ωB97M-V": {"percent_on": {"Co 3d": 80, "Cl 3p": 13, "Co 4s": 5}, "rms_radius_Å": 1.2, "without_that_electron_it_is_a": "quintet"}, "notes": ["CoCl2(NMe3)⁺ has 1 stretched or broken Co–N bond (3.93 Å). Without the long bond, its pieces are CoCl2 (Hirshfeld charge +0.10) and C3H9N (Hirshfeld charge +0.90).", "A spectrum is unlikely to show the adiabatic value, since that form is so unlike the neutral, and a barrier may lie between them.", "In ωB97M-V a quintet form of CoCl2(NMe3)⁺ with the neutral's bonds lies 0.20 eV higher at 0 K, and gives an ionisation energy of 9.03 eV."]}, "attachment": {"vertical_electron_affinity": {"eV": {"ωB97M-V": 1.23, "PBE0-D3(BJ)": 1.11, "r²SCAN-D4": 1.32, "B2GP-PLYP-D3(BJ)": 1.48}, "agreement": "They agree on its sign, and span 0.37 eV (30% of ωB97M-V's).", "of_which_eV": {"spin–orbit": -0.01}}, "adiabatic_electron_affinity": {"eV": {"ωB97M-V": 1.45, "PBE0-D3(BJ)": 1.3, "r²SCAN-D4": 1.43, "B2GP-PLYP-D3(BJ)": 1.65}, "agreement": "They agree on its sign, and span 0.35 eV (24% of ωB97M-V's).", "of_which_eV": {"zero-point": 0.05, "spin–orbit": 0.0}}, "anion's_vertical_detachment_energy": {"eV": {"ωB97M-V": 1.76, "PBE0-D3(BJ)": 1.61, "r²SCAN-D4": 1.83, "B2GP-PLYP-D3(BJ)": 1.96}, "agreement": "They agree on its sign, and span 0.35 eV (20% of ωB97M-V's).", "of_which_eV": {"spin–orbit": 0.0}}, "the_ion's_relaxation_from_the_neutral's_structure_in_ωB97M-V_eV": -0.17, "the_extra_electron's_orbital_in_the_relaxed_anion_in_ωB97M-V": {"percent_on": {"Co 3d": 82, "Co 4s": 11}, "rms_radius_Å": 1.1, "without_that_electron_it_is_a": "quartet"}}, "breaking": {"a_threshold_is": "The least energy that an electron has to bring, for two parts at rest in their lowest forms. An ion can appear later than that, since no barrier or rate of breaking is calculated, and attachment happens only at the molecule's resonances, which aren't calculated either. A negative threshold means that the step gives out energy. To break a bond into neutrals or an ion pair, an electron usually has to excite the molecule first, which can take several eV more than the energy given. Only the breaks that are listed were calculated, and another, such as one within a ligand or the loss of H2 or HX, may need less.", "breaks": [{"parts": [{"species": "CoCl(NMe3)", "name": "chloro(trimethylamine)cobalt", "spins": {"CoCl(NMe3)": "triplet", "CoCl(NMe3)⁺": "quartet", "CoCl(NMe3)⁻": "quartet"}, "in_ωB97M-V_eV": {"adiabatic ionisation energy": 7.02, "adiabatic electron affinity, to CoCl(NMe3)⁻ (as loosely held pieces)": -0.13}, "notes": ["CoCl(NMe3)⁻ has 1 stretched or broken Co–N bond (5.06 Å). Without the long bond, its pieces are CoCl (Hirshfeld charge -0.89) and C3H9N (Hirshfeld charge -0.12)."]}, {"species": "Cl", "name": "chlorine atom", "spins": {"Cl": "doublet", "Cl⁺": "triplet", "Cl⁻": "singlet"}, "in_ωB97M-V_eV": {"adiabatic ionisation energy": 12.99, "adiabatic electron affinity": 3.59}}], "thresholds": [{"bond dissociation energy at 0 K": "CoCl2(NMe3) → CoCl(NMe3) + Cl", "eV": {"ωB97M-V": 3.77, "PBE0-D3(BJ)": 3.84, "r²SCAN-D4": 3.78, "B2GP-PLYP-D3(BJ)": 3.53}, "agreement": "They agree on its sign, and span 0.31 eV (8% of ωB97M-V's).", "of_which_eV": {"zero-point": -0.04, "spin–orbit": -0.04}}, {"dissociative ionisation": "e⁻ + CoCl2(NMe3) → CoCl(NMe3)⁺ + Cl + 2 e⁻", "eV": {"ωB97M-V": 10.79, "PBE0-D3(BJ)": 10.67, "r²SCAN-D4": 10.83, "B2GP-PLYP-D3(BJ)": 10.65}, "agreement": "They agree on its sign, and span 0.18 eV (2% of ωB97M-V's).", "of_which_eV": {"zero-point": -0.04, "spin–orbit": -0.05}, "dissociation_energy_of_CoCl2(NMe3)⁺_into_these_in_ωB97M-V_eV": 1.96}, {"dissociative ionisation": "e⁻ + CoCl2(NMe3) → CoCl(NMe3) + Cl⁺ + 2 e⁻", "eV": {"ωB97M-V": 16.76, "PBE0-D3(BJ)": 16.82, "r²SCAN-D4": 16.81, "B2GP-PLYP-D3(BJ)": 16.42}, "agreement": "They agree on its sign, and span 0.40 eV (2% of ωB97M-V's).", "of_which_eV": {"zero-point": -0.04, "spin–orbit": -0.01}, "dissociation_energy_of_CoCl2(NMe3)⁺_into_these_in_ωB97M-V_eV": 7.93}, {"dissociative attachment": "e⁻ + CoCl2(NMe3) → CoCl(NMe3)⁻ (as loosely held pieces) + Cl", "eV": {"ωB97M-V": 3.91, "PBE0-D3(BJ)": 3.9, "r²SCAN-D4": 3.89, "B2GP-PLYP-D3(BJ)": 4.08}, "agreement": "They agree on its sign, and span 0.19 eV (5% of ωB97M-V's).", "of_which_eV": {"zero-point": -0.11, "spin–orbit": -0.04}, "dissociation_energy_of_CoCl2(NMe3)⁻_into_these_in_ωB97M-V_eV": 5.36}, {"dissociative attachment": "e⁻ + CoCl2(NMe3) → CoCl(NMe3) + Cl⁻", "eV": {"ωB97M-V": 0.19, "PBE0-D3(BJ)": 0.32, "r²SCAN-D4": 0.21, "B2GP-PLYP-D3(BJ)": 0.02}, "agreement": "They leave its sign open, as one is within 0.05 eV of zero, and span 0.30 eV (158% of ωB97M-V's).", "of_which_eV": {"zero-point": -0.04, "spin–orbit": 0.0}, "dissociation_energy_of_CoCl2(NMe3)⁻_into_these_in_ωB97M-V_eV": 1.64}, {"ion pair": "e⁻ + CoCl2(NMe3) → CoCl(NMe3)⁺ + Cl⁻ + e⁻", "eV": {"ωB97M-V": 7.2, "PBE0-D3(BJ)": 7.15, "r²SCAN-D4": 7.26, "B2GP-PLYP-D3(BJ)": 7.14}, "agreement": "They agree on its sign, and span 0.12 eV (2% of ωB97M-V's).", "of_which_eV": {"zero-point": -0.04, "spin–orbit": -0.01}}]}, {"parts": [{"species": "CoCl2", "name": "cobalt dichloride", "spins": {"CoCl2": "quartet", "CoCl2⁺": "quintet", "CoCl2⁻": "triplet"}, "in_ωB97M-V_eV": {"adiabatic ionisation energy": 10.82, "adiabatic electron affinity": 2.53}}, {"species": "NMe3", "name": "trimethylamine", "spins": {"NMe3": "singlet", "NMe3⁺": "doublet"}, "in_ωB97M-V_eV": {"adiabatic ionisation energy": 7.72}, "notes": ["No form of NMe3⁻ was found that holds its electron and lies less than 1 eV above NMe3, in ωB97X-D3(BJ) and without zero-point energy."]}], "thresholds": [{"bond dissociation energy at 0 K": "CoCl2(NMe3) → CoCl2 + NMe3", "eV": {"ωB97M-V": 1.3, "PBE0-D3(BJ)": 1.3, "r²SCAN-D4": 1.32, "B2GP-PLYP-D3(BJ)": 1.37}, "agreement": "They agree on its sign, and span 0.07 eV (5% of ωB97M-V's).", "of_which_eV": {"zero-point": -0.08, "spin–orbit": 0.0}}, {"dissociative ionisation": "e⁻ + CoCl2(NMe3) → CoCl2⁺ + NMe3 + 2 e⁻", "eV": {"ωB97M-V": 12.12, "PBE0-D3(BJ)": 11.69, "r²SCAN-D4": 11.29, "B2GP-PLYP-D3(BJ)": 11.99}, "agreement": "They agree on its sign, and span 0.83 eV (7% of ωB97M-V's).", "of_which_eV": {"zero-point": -0.08, "spin–orbit": 0.01}, "dissociation_energy_of_CoCl2(NMe3)⁺_into_these_in_ωB97M-V_eV": 3.3}, {"dissociative ionisation": "e⁻ + CoCl2(NMe3) → CoCl2 + NMe3⁺ + 2 e⁻", "eV": {"ωB97M-V": 9.02, "PBE0-D3(BJ)": 8.86, "r²SCAN-D4": 8.79, "B2GP-PLYP-D3(BJ)": 9.07}, "agreement": "They agree on its sign, and span 0.28 eV (3% of ωB97M-V's).", "of_which_eV": {"zero-point": -0.13, "spin–orbit": 0.0}, "dissociation_energy_of_CoCl2(NMe3)⁺_into_these_in_ωB97M-V_eV": 0.2}, {"dissociative attachment": "e⁻ + CoCl2(NMe3) → CoCl2⁻ + NMe3", "eV": {"ωB97M-V": -1.23, "PBE0-D3(BJ)": -1.12, "r²SCAN-D4": -1.2, "B2GP-PLYP-D3(BJ)": -1.32}, "agreement": "They agree on its sign, and span 0.20 eV (16% of ωB97M-V's).", "of_which_eV": {"zero-point": -0.09, "spin–orbit": 0.0}, "dissociation_energy_of_CoCl2(NMe3)⁻_into_these_in_ωB97M-V_eV": 0.22}, {"ion pair": "e⁻ + CoCl2(NMe3) → CoCl2⁻ + NMe3⁺ + e⁻", "eV": {"ωB97M-V": 6.49, "PBE0-D3(BJ)": 6.44, "r²SCAN-D4": 6.27, "B2GP-PLYP-D3(BJ)": 6.38}, "agreement": "They agree on its sign, and span 0.22 eV (3% of ωB97M-V's).", "of_which_eV": {"zero-point": -0.14, "spin–orbit": 0.0}}]}], "notes": ["In ωB97M-V the lowest dissociative ionisation here is e⁻ + CoCl2(NMe3) → CoCl2 + NMe3⁺ + 2 e⁻, at 9.02 eV. It's the lowest in the other methods too.", "In ωB97M-V the lowest dissociative attachment here is e⁻ + CoCl2(NMe3) → CoCl2⁻ + NMe3, at -1.23 eV. It's the lowest in the other methods too."]}, "structures": [{"species": "CoCl2(NMe3)", "spin": "quartet", "⟨S²⟩_in_ωB97M-V": 3.76, "spins_relaxed": ["doublet", "quartet"], "in_ωB97X-D3(BJ)": {"parts": [{"part": "Co", "count": 1, "Hirshfeld_charge_e": 0.34, "Hirshfeld_spin": 2.67}, {"part": "Cl", "count": 1, "distances_Å": {"Co–Cl": 2.172}, "Hirshfeld_charge_e": -0.32, "Hirshfeld_spin": 0.11}, {"part": "Cl", "count": 1, "distances_Å": {"Co–Cl": 2.156}, "Hirshfeld_charge_e": -0.31, "Hirshfeld_spin": 0.13}, {"part": "NMe3", "count": 1, "distances_Å": {"Co–N": 2.08}, "Hirshfeld_charge_e": 0.29, "Hirshfeld_spin": 0.09}], "angles_degrees": {"Cl–Co–Cl": [146], "Cl–Co–N": [104, 110]}, "zero_point_energy_eV": 3.441, "atoms_Å": "Co 0.000 0.000 0.000; Cl 1.863 1.085 -0.264; Cl -1.558 -0.576 1.375; C -0.525 0.412 -2.808; N -0.404 -0.745 -1.899; C 0.735 -1.591 -2.306; C -1.652 -1.532 -1.910; H 0.402 1.000 -2.773; H -1.363 1.046 -2.484; H -0.712 0.074 -3.843; H 0.581 -1.983 -3.327; H 1.658 -0.998 -2.272; H 0.828 -2.437 -1.610; H -1.854 -1.916 -2.926; H -2.488 -0.902 -1.580; H -1.563 -2.373 -1.209"}}, {"species": "CoCl2(NMe3)⁺", "spin": "quintet", "⟨S²⟩_in_ωB97M-V": 6.02, "spins_relaxed": ["singlet", "triplet", "quintet"], "electronic_energies_of_other_low_spins_over_this_one_eV": {"triplet": {"ωB97M-V": 0.46, "PBE0-D3(BJ)": 0.33, "r²SCAN-D4": -0.19, "B2GP-PLYP-D3(BJ)": 0.49, "note": "This is a mixture of spins (⟨S²⟩ is 2.16 in ωB97M-V), so the pure triplet's gap may differ much."}}, "starts_relaxed": {"by the learned potential": 62, "by DFT": 6}, "in_ωB97X-D3(BJ)": {"parts": [{"part": "Co", "count": 1, "Hirshfeld_charge_e": 0.49, "Hirshfeld_spin": 2.69}, {"part": "Cl", "count": 1, "distances_Å": {"Co–Cl": 2.096}, "Hirshfeld_charge_e": -0.19, "Hirshfeld_spin": 0.17}, {"part": "Cl", "count": 1, "distances_Å": {"Co–Cl": 2.108}, "Hirshfeld_charge_e": -0.21, "Hirshfeld_spin": 0.15}, {"part": "NMe3", "count": 1, "distances_Å": {"Co–N": 3.926}, "Hirshfeld_charge_e": 0.9, "Hirshfeld_spin": 0.99}], "angles_degrees": {"Cl–Co–Cl": [145], "Cl–Co–N": [61, 84]}, "zero_point_energy_eV": 3.333, "atoms_Å": "Co 0.000 0.000 0.000; Cl -2.074 0.282 -0.106; Cl 1.526 -1.268 0.713; C -1.747 -2.271 2.785; N -0.985 -3.223 2.012; C 0.114 -3.930 2.628; C -1.387 -3.544 0.663; H -1.934 -1.373 2.175; H -2.727 -2.725 3.025; H -1.217 -2.022 3.712; H 0.869 -3.192 2.946; H 0.555 -4.642 1.922; H -0.260 -4.452 3.526; H -1.818 -4.563 0.660; H -0.495 -3.547 0.018; H -2.129 -2.820 0.304"}}, {"species": "CoCl2(NMe3)⁻", "spin": "triplet", "⟨S²⟩_in_ωB97M-V": 2.02, "spins_relaxed": ["singlet", "triplet", "quintet"], "starts_relaxed": {"by the learned potential": 30, "by DFT": 4}, "in_ωB97X-D3(BJ)": {"parts": [{"part": "Co", "count": 1, "Hirshfeld_charge_e": -0.06, "Hirshfeld_spin": 1.92}, {"part": "Cl", "count": 1, "distances_Å": {"Co–Cl": 2.241}, "Hirshfeld_charge_e": -0.46, "Hirshfeld_spin": 0.03}, {"part": "Cl", "count": 1, "distances_Å": {"Co–Cl": 2.263}, "Hirshfeld_charge_e": -0.46, "Hirshfeld_spin": 0.03}, {"part": "NMe3", "count": 1, "distances_Å": {"Co–N": 2.364}, "Hirshfeld_charge_e": -0.02, "Hirshfeld_spin": 0.02}], "angles_degrees": {"Cl–Co–Cl": [163], "Cl–Co–N": [95, 102]}, "zero_point_energy_eV": 3.388, "atoms_Å": "Co 0.000 0.000 0.000; Cl 1.278 -1.686 0.739; Cl -0.841 2.058 -0.420; C -1.404 -2.591 -1.187; N -1.630 -1.155 -1.264; C -2.924 -0.787 -0.707; C -1.489 -0.665 -2.628; H -2.155 -3.158 -1.784; H -0.394 -2.825 -1.549; H -1.450 -2.915 -0.138; H -3.022 0.307 -0.718; H -3.764 -1.247 -1.277; H -2.981 -1.125 0.339; H -2.244 -1.117 -3.310; H -1.595 0.429 -2.629; H -0.483 -0.911 -3.002"}}], "notes_on_the_results": {"doubts": ["The methods disagree on the spin of CoCl2(NMe3)⁺: the triplet is lower in r²SCAN-D4, by up to 0.19 eV. The relaxed CoCl2(NMe3)⁺ is taken as the quintet in every method.", "The methods disagree on the form of CoCl2(NMe3)⁺: another is lower in r²SCAN-D4, by up to 0.43 eV.", "In the reference determinant of B2GP-PLYP-D3(BJ), CoCl(NMe3) is a mixture of spins (⟨S²⟩ is 2.17, against 2.00 for a pure triplet), which makes B2GP-PLYP-D3(BJ) less sure.", "In B2GP-PLYP-D3(BJ) the first search's form of CoCl(NMe3)⁻ is lower than the one given, by up to 0.34 eV.", "In the reference determinant of B2GP-PLYP-D3(BJ), CoCl2⁻ is a mixture of spins (⟨S²⟩ is 2.17, against 2.00 for a pure triplet), which makes B2GP-PLYP-D3(BJ) less sure.", "In r²SCAN-D4 the adiabatic ionisation energy is above the vertical one, by up to 0.28 eV in electronic energy, which a method's own lowest structures and states couldn't give. These are single points on ωB97X-D3(BJ)'s, so at least one of the two values is poor there."]}, "run_times": ["ωB97X-D3(BJ) relaxations of a neutral species, with its vibrations, and its single points in four functionals and with spin–orbit coupling, and its ions at that structure, its Hartree–Fock orbitals and its dipole in small fields, in PySCF, 2 runs (15 to 16 atoms): 1,552 to 2,558 s each on 8 vCPUs (AMD EPYC).", "search over the ions' shapes, conformers and spins, with the learned potential OrbMol-v2, 4 runs (3 to 16 atoms): 22 to 109 s each on 4 vCPUs (AMD EPYC).", "ωB97X-D3(BJ) relaxations of a cation, with its vibrations, and its single points in four functionals and with spin–orbit coupling, in PySCF, 2 runs (15 to 16 atoms): 1,235 to 1,914 s each on 8 vCPUs (AMD EPYC, Intel Xeon).", "ωB97X-D3(BJ) relaxations of an anion, with its vibrations, and its single points in four functionals and with spin–orbit coupling, in PySCF, 2 runs (15 to 16 atoms): 2,507 to 2,888 s each on 8 vCPUs (AMD EPYC).", "ωB97X-D3(BJ) relaxations of a cation, with its vibrations, and its single points in four functionals and with spin–orbit coupling, in PySCF, 4 runs (1 to 16 atoms): 14 to 892 s each on 4 vCPUs (AMD EPYC).", "search over shapes, conformers and spins, with the learned potential OrbMol-v2 (15 atoms): 40 s on 4 vCPUs (AMD EPYC).", "ωB97X-D3(BJ) relaxations of an anion, with its vibrations, and its single points in four functionals and with spin–orbit coupling, in PySCF (15 atoms): 1,393 s on 16 vCPUs (AMD EPYC).", "ωB97X-D3(BJ) relaxations of a neutral species, with its vibrations, and its single points in four functionals and with spin–orbit coupling, and its ions at that structure, its Hartree–Fock orbitals and its dipole in small fields, in PySCF, 3 runs (1 to 13 atoms): 20 to 338 s each on 4 vCPUs (AMD EPYC).", "ωB97X-D3(BJ) relaxations of an anion, with its vibrations, and its single points in four functionals and with spin–orbit coupling, in PySCF, 2 runs (1 to 3 atoms): 13 to 379 s each on 4 vCPUs (AMD EPYC).", "ωB97X-D3(BJ) relaxations of an anion, in PySCF (13 atoms): 129 s on 4 vCPUs (AMD EPYC)."]}